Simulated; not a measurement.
{"series": "W through monolayer 1H-MoS₂ with two S vacancies, one in each face and as close as they can be, under biaxial tension", "what_changes": "the strain", "about": "These values are gathered from the members' own records, and the series may have further members that aren't given here. A pair of members is compared in the methods that have both. The methods disagree on it if two put it in opposite orders, each by more than any stated margin, and it's otherwise too close to tell if one is within that margin. Signs are counted likewise. A percentage is null where the mean size is within the margin. Agreement between methods doesn't show that they're right.", "quantities": [{"quantity": "the barrier for one neutral atom to pass through, from where it lands on the upper face (0 where it falls into the opening; a low one can hide a deep trap, as it leaves out the energy to get away), in eV", "methods_and_checks": ["Plane-wave PAW DFT in our DFT code, on a neutral, free-standing sheet. r²SCAN+rVV10 (in TaS₂ and NbS₂, rev-vdW-DF2) relaxed the minima and paths, which the learned potential PET-MAD-S 1.6 proposed, and the other functionals are single points at its structures. The barriers are unchecked, as we found no measured one for a metal's passage through a known opening. Against related measurements, mostly on supported sheets or bulk crystals, r²SCAN+rVV10 missed two of our marks. Taking a top under the free atom's energy plus 0.3 eV as passable, it gave 4 of 5 reported outcomes (3 of them inferred with DFT's help), but not the only one that was blocked, Au at bilayer silica. For K on graphene it gave a binding 46% (0.46 eV) stronger, and a height just over 7% lower, than those on graphite, against marks of 25% and 7%. It met our marks on 6 bond lengths in graphene's holes (1.2% off on average; 4 are EXAFS fits of N-doped carbon powders) and on adatoms' sites and magnetism (5 of 6 right, but not Co's site). The search can miss a lower path or minimum. A second one, with other random starts and twice the effort, moved 5 of 58 random cases' barriers by over 0.1 eV: one down by 0.4 eV (53%), and four up by 8 to 14%. Another learned potential led DFT to a barrier over 0.1 eV lower in 2 of 27 (by 4 to 5%), and to such a deeper minimum in 1 of 28 (by 7% of its binding). Cells about twice as large moved 10 barriers by 0.05 eV on average (1.5% of their mean, but 45% of the smallest), and their binding energies by up to 7%, though the cases that depend most on the k-mesh weren't among them. In 4 cases VASP, on the same structures, differed by up to 0.02 eV in the barrier (at most 8%) and up to 0.13 eV in the binding energy (29% of that one)."], "members": [{"member": "0%", "note": "In r²SCAN+rVV10 the opening holds the atom 3.2 eV more tightly than the perfect sheet does, so getting away costs more than passing.", "r²SCAN+rVV10": 2.85, "HSE06+rVV10": 2.77, "rev-vdW-DF2": 2.83, "RPBE": 3.02}, {"member": "2%", "r²SCAN+rVV10": 2.12, "HSE06+rVV10": 2.03, "rev-vdW-DF2": 2.09, "RPBE": 2.27}, {"member": "4%", "note": "In r²SCAN+rVV10 the cell's moment is 0 μB at the upper landing and 2 at the top, so the barrier assumes that the spin changes freely on the way.", "r²SCAN+rVV10": 1.79, "HSE06+rVV10": 1.67, "rev-vdW-DF2": 1.8, "RPBE": 2.07}, {"member": "6%", "r²SCAN+rVV10": 1.23, "HSE06+rVV10": 1.26, "rev-vdW-DF2": 1.05, "RPBE": 1.33}], "agreement": {"margin": 0.1, "all methods": {"on_each_member's_sign": {"agree": 4, "disagree": 0}, "on_each_pair's_order": {"agree": 6, "disagree": 0}}, "HSE06+rVV10 against r²SCAN+rVV10": {"on_each_member's_sign": {"agree": 4, "disagree": 0}, "on_each_pair's_order": {"agree": 6, "disagree": 0}, "mean_difference": -0.065, "mean_absolute_difference_as_percent_of_the_mean_size": 4.0, "mean_absolute_difference_in_changes_between_members_as_percent_of_their_mean_size": 8.9}, "rev-vdW-DF2 against r²SCAN+rVV10": {"on_each_member's_sign": {"agree": 4, "disagree": 0}, "on_each_pair's_order": {"agree": 6, "disagree": 0}, "mean_difference": -0.055, "mean_absolute_difference_as_percent_of_the_mean_size": 3.0, "mean_absolute_difference_in_changes_between_members_as_percent_of_their_mean_size": 11.2}, "RPBE against r²SCAN+rVV10": {"on_each_member's_sign": {"agree": 4, "disagree": 0}, "on_each_pair's_order": {"agree": 6, "disagree": 0}, "mean_difference": 0.175, "mean_absolute_difference_as_percent_of_the_mean_size": 8.8, "mean_absolute_difference_in_changes_between_members_as_percent_of_their_mean_size": 10.8}}}, {"quantity": "the atom's binding energy in the deepest minimum that was found at the opening with the sheet's atoms in their places, from the free atom (positive where it binds), in eV", "methods_and_checks": ["Plane-wave PAW DFT in our DFT code, on a neutral, free-standing sheet. r²SCAN+rVV10 (in TaS₂ and NbS₂, rev-vdW-DF2) relaxed the minima and paths, which the learned potential PET-MAD-S 1.6 proposed, and the other functionals are single points at its structures. The barriers are unchecked, as we found no measured one for a metal's passage through a known opening. Against related measurements, mostly on supported sheets or bulk crystals, r²SCAN+rVV10 missed two of our marks. Taking a top under the free atom's energy plus 0.3 eV as passable, it gave 4 of 5 reported outcomes (3 of them inferred with DFT's help), but not the only one that was blocked, Au at bilayer silica. For K on graphene it gave a binding 46% (0.46 eV) stronger, and a height just over 7% lower, than those on graphite, against marks of 25% and 7%. It met our marks on 6 bond lengths in graphene's holes (1.2% off on average; 4 are EXAFS fits of N-doped carbon powders) and on adatoms' sites and magnetism (5 of 6 right, but not Co's site). The search can miss a lower path or minimum. A second one, with other random starts and twice the effort, moved 5 of 58 random cases' barriers by over 0.1 eV: one down by 0.4 eV (53%), and four up by 8 to 14%. Another learned potential led DFT to a barrier over 0.1 eV lower in 2 of 27 (by 4 to 5%), and to such a deeper minimum in 1 of 28 (by 7% of its binding). Cells about twice as large moved 10 barriers by 0.05 eV on average (1.5% of their mean, but 45% of the smallest), and their binding energies by up to 7%, though the cases that depend most on the k-mesh weren't among them. In 4 cases VASP, on the same structures, differed by up to 0.02 eV in the barrier (at most 8%) and up to 0.13 eV in the binding energy (29% of that one)."], "members": [{"member": "0%", "r²SCAN+rVV10": 5.13, "HSE06+rVV10": 5.42, "rev-vdW-DF2": 5.72, "RPBE": 4.43}, {"member": "2%", "r²SCAN+rVV10": 5.72, "HSE06+rVV10": 6.05, "rev-vdW-DF2": 6.25, "RPBE": 4.96}, {"member": "4%", "r²SCAN+rVV10": 6.35, "HSE06+rVV10": 6.7, "rev-vdW-DF2": 6.82, "RPBE": 5.53}, {"member": "6%", "r²SCAN+rVV10": 7.13, "HSE06+rVV10": 7.61, "rev-vdW-DF2": 7.35, "RPBE": 6.09}], "agreement": {"margin": 0.1, "all methods": {"on_each_member's_sign": {"agree": 4, "disagree": 0}, "on_each_pair's_order": {"agree": 6, "disagree": 0}}, "HSE06+rVV10 against r²SCAN+rVV10": {"on_each_member's_sign": {"agree": 4, "disagree": 0}, "on_each_pair's_order": {"agree": 6, "disagree": 0}, "mean_difference": 0.363, "mean_absolute_difference_as_percent_of_the_mean_size": 6.0, "mean_absolute_difference_in_changes_between_members_as_percent_of_their_mean_size": 8.9}, "rev-vdW-DF2 against r²SCAN+rVV10": {"on_each_member's_sign": {"agree": 4, "disagree": 0}, "on_each_pair's_order": {"agree": 6, "disagree": 0}, "mean_difference": 0.453, "mean_absolute_difference_as_percent_of_the_mean_size": 7.4, "mean_absolute_difference_in_changes_between_members_as_percent_of_their_mean_size": 17.6}, "RPBE against r²SCAN+rVV10": {"on_each_member's_sign": {"agree": 4, "disagree": 0}, "on_each_pair's_order": {"agree": 6, "disagree": 0}, "mean_difference": -0.83, "mean_absolute_difference_as_percent_of_the_mean_size": 13.6, "mean_absolute_difference_in_changes_between_members_as_percent_of_their_mean_size": 16.3}}}]}